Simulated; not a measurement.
{"formula": "SrZrN2", "space_group": "R-3m", "property": "electric field gradients and quadrupole couplings", "method": {"name": "r²SCAN", "program": "dft", "known_error": "In our tests on 74 crystals, 83 quadrupole couplings of various elements lay typically 10% from the measured ones, and within 25% four times in five, though small ones can be far off."}, "notes": ["The gradients are for atoms at rest. Vzz is the tensor's principal value of largest size. A coupling is the size of eQVzz/h, for the isotope's tabulated quadrupole moment Q (Stone, IAEA, INDC(NDS)-0833, 2021)."], "structure": {"cell": {"a": 3.373, "c": 17.751}, "sites": [["Sr", "3a", 0, 0, 0], ["Zr", "3b", 0, 0, 0.5], ["N", "6c", 0, 0, 0.2335]], "relaxed_in": "r²SCAN", "starting_structure": "a calculated one from the Materials Project"}, "values": {"sites": {"Sr": {"Vzz_1e21_V_per_m2": -11.0, "asymmetry": 0.0, "isotope": "87Sr", "quadrupole_coupling_size_MHz": 81.0, "highest_NQR_line_MHz": 13.5}, "Zr": {"Vzz_1e21_V_per_m2": 3.83, "asymmetry": 0.0, "isotope": "91Zr", "quadrupole_coupling_size_MHz": 16.3, "highest_NQR_line_MHz": 4.89}, "N": {"Vzz_1e21_V_per_m2": 0.192, "asymmetry": 0.0, "Vzz_axis": "along c", "isotope": "14N", "quadrupole_coupling_size_MHz": 0.095, "highest_NQR_line_MHz": 0.071}}}, "ground_state": {"method": "r²SCAN", "program": "dft", "energy_above_hull_meV_per_atom": 0, "magnetic_order": "none"}, "notes_on_the_results": {"notes": ["By Löwdin's projections, N's p orbital along the axis of Vzz holds 1.41 electrons, and the two across it 1.42 each on average. These counts move charge from anions to cations, so they compare only between sites with like neighbours, and to about 0.03 electron. In our tests an imbalance of under 0.2 electron followed the gradient poorly.", "The remaining notes are on the crystal's structure and ground state.", "At its size, the gap in r²SCAN is typically 20 to 40% too narrow, by our tests, and can be under half the real one."]}, "run_times": {"this_property": ["r²SCAN single point with electric field gradients (4 atoms, 784 k-points): 4 s on 4 vCPUs (AMD EPYC).", "r²SCAN single point (4 atoms, 784 k-points): 4 s on 4 vCPUs (AMD EPYC).", "Together these used 32 vCPU-seconds."]}}